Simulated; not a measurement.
{"film": "amorphous In₂O₃ (in cells of 150 atoms)", "defect": "an oxygen vacancy", "series": "Oxygen vacancies in amorphous In₂O₃ (in cells of 150 atoms), from site to site", "method": "Plane-wave PAW DFT in our DFT code, at the one k-point (¼, ¼, ¼) and at the film's own fixed lattice. r²SCAN found the structures, with the middle of a smooth cutoff at 330 eV in the searches and then at 540 eV. HSE06, DD-PBE0 and HISS are single points at those structures, at 510 eV. DD-PBE0 has 1/ε∞ = 0.238 of exact exchange, by the film's calculated ε∞, and HISS is a double range-separated hybrid. An even number of electrons was relaxed without spin, and then tested for a lower magnetic state in r²SCAN, but in the hybrids only at saddles with a narrow gap. \"HSE06, relaxed\" is no single point, but has each structure converged again in HSE06. At each charge DFT relaxed starting structures about the site, and for a full shell that stayed there a learned potential proposed more. The lowest form at the site was taken, which needn't be the lowest in the cell. Where hops were searched, it then settled, step by step, into any lower minimum that it reaches with its electrons kept, either over less than 0.2 eV or, if that minimum is no hop away, by a way no higher than its lowest hop. Values are for the settled form unless they say otherwise. A vacancy lies at that O site of the perfect film which is left over when all O are matched to those by the least movement, so it can move while trapped electrons stay on some of the same metals. An ionised one often settles at another site, and its main level then includes that move. Annealing, which wasn't done, would let an ionised one find lower sites and the glass close up further about it, and so raise its levels. Where no other start held two electrons, some moved metals or an O by 1 to 3 Å to make room for them, and how fast such a form arises is unknown. A formation energy has the Fermi level at the conduction edge, counts O from ½O₂ and H from ½H₂ at rest, and has Kumagai and Oba's correction for a charge's images. A level (q/q′) is the Fermi level at which those charges tie. Levels are counted from the same method's conduction edge in the perfect cell, with its atoms at rest, so a negative one is in the gap and a positive one in the band. That edge is at Γ, from a 2×2×2 mesh. Electrons that spread over more than a quarter of the atoms are the band's, and give no value. Atoms' shares and charges, lengths and harmonic wavenumbers are r²SCAN's. A free energy adds the ideal gas and three modes for each atom that comes or goes, and no other change in the film's vibrations or edges. To see whether the glass itself had relaxed, each full shell's form was undone, with any missing O put back in the best of up to 25 holes. A form one hop away wasn't, and may include such a gain. It's the end of one of the lowest few hops, and others may end lower. A metal counts as bonded to O and to H within 2.65 and 2.45 Å for In. A bond to O is broken or made if it passes that by 0.15 Å on both sides. Coordinates are in Å from the O, the vacant site, the H or the middle of two H.", "film's_making": "The film is modelled by 6 cubic and periodic cells of 150 atoms, with no surface and no hydrogen of their own. They're fully oxidised (In at +3), so no cation dopes them, and they have no carriers. A learned potential cooled each from a melt, at 30 K/ps from 1,900 to 700 K, at no pressure. 6 more of this film's cells were dropped for beginning to crystallise. r²SCAN relaxed the cells to zero pressure, though a cube keeps a shear stress, mostly of 1 to 2 GPa, and aged them: it put a vacancy (neutral, and +2) or a proton at each O, or a hydride beside each metal atom, relaxed, undid that and relaxed again, and kept forms that were over 0.04 eV lower with no O–O or metal–metal bond. A wider search can still find lower ones. A sputtered or ALD film isn't made so, and its structure may differ.", "known_errors": "A random sample of defects was repeated, across some tens of amorphous oxides of In or Sn with various other cations. At the same structures, 34 r²SCAN levels differed in VASP by 0.03 eV, and 70 formation energies by 0.05 (root mean squares; 2 and 4% of the gap). From each method's conduction edge, 136 levels lay on average 0.53 eV higher in r²SCAN than in the RPA with G₀W₀'s edge, and 0.38 higher in HSE06 (20 and 14% of G₀W₀'s gap). DD-PBE0's and HISS's differed from the RPA's by 2 and 4% of it (root mean squares), though their gaps are 19 and 23% wider. None of those was a one-electron level, or that of a hydroxyl's own search. The following tests are of the same methods in amorphous In–Ga–Zn oxides, and not in this film. At 34 sites r²SCAN's search was repeated with twice the effort and another seed. Of their 60 forms, 49 kept their energy within 0.05 eV. Seven came out lower, by up to 0.4 eV (about 30% of r²SCAN's gap), and four higher, by up to 0.75. Forms in five compositions were relaxed again in cells eight times as large, in r²SCAN at the lower cutoff and with no new search. Some bare vacancies then gave their electrons to the band, and fell by 0.4 to 1.5 eV (30% of r²SCAN's gap or more), so the small cell can hold forms that a film wouldn't. They were all three neutral ones whose filled level lay within 0.3 eV of the conduction edge, three of 13 from there to 0.7, and seven of nine at +1 within 0.6, but none of 13 deeper forms. With electrons kept at the defect, 39 levels moved by 0.05 eV (root mean square; 4% of that gap), and 81 formation energies by 0.06, but 20 others, in which more than five atoms move over 0.5 Å, by 0.18 (15%). Where the ionised vacancy barely stays at its site, how far it settles depends on the search. ", "lab_check": "Nothing that this method gives for defects in this film has been checked against measurements. Against six measured amorphous oxides with Sn or Mg, HSE06's gaps were on average 31% too narrow, and HISS's and DD-PBE0's 12 and 15% off (root mean squares). What follows is of the same method in oxides of In, Ga and Zn alone. We found no measured thermodynamic level or formation energy of this defect in an amorphous film, so those and their trends with composition are unchecked. In crystalline ZnO, each method makes the vacancy deep, with no stable +1 charge, as is observed. Its filled level's depth there was 32% (1.0 eV) less than its absorption peak's energy in HSE06, which misses our bar of 0.8 eV, and 9 to 11% less in DD-PBE0 and HISS. With no bar set, 53 neutral vacancies' filled levels in amorphous InGaZnO₄ were compared with the mean optical depths of states in two sorts of transistor, which were put down to vacancies only by comparison with DFT. On average HSE06's were 17 and 31% too shallow, DD-PBE0's 36 and 13% too deep, and HISS's within 15%. HSE06's gap of amorphous InGaZnO₄ is 21% under measured ones, and DD-PBE0's and HISS's are 8 to 9% over.", "cell": {"atoms": "In60 O90", "side_Å": 12.49, "film's_density_g/cm³": 7.01}, "site": "cell 5, site 92 (In4), an O that was chosen at random, apart from its cell's others", "that_O_in_the_perfect_film": {"its_metals_(and_how_many_O_each_has)": "In at 2.03 Å (5 O), In at 2.18 Å (6 O), In at 2.24 Å (6 O), In at 2.26 Å (7 O)", "Bader_charge_e": -1.28, "electron's_potential_energy_over_the_mean_at_O_eV": 0.18, "atoms_within_3.5_Å_xyz": "O 0.00 0.00 0.00; In 1.89 -0.46 0.60; In -1.14 0.63 -1.75; In -1.45 -1.57 0.68; In -0.61 1.76 1.28; O 0.64 0.46 2.57; O -2.43 0.37 1.11; O -0.61 2.49 -0.86; O -2.09 -1.17 -1.31; O 0.26 -0.90 -2.67; O 0.17 -2.57 1.60; O 2.63 1.23 -1.44; O 1.20 3.07 1.06; O 3.00 -1.51 -0.89"}, "cell's_gap_eV": {"r²SCAN": 0.99, "HSE06": 1.89, "DD-PBE0": 2.47, "HISS": 2.83, "HSE06, relaxed": 1.95}, "calculated_static_permittivity_in_the_correction": 16.6, "charges": [{"charge": "+2", "starting_structures": "21, of which 21 went to another place or bonding", "has_settled_at_another_O_site": {"its_metals_(and_how_many_O_each_has)": "In at 2.13 Å (6 O), In at 2.20 Å (7 O), In at 2.22 Å (7 O), In at 2.51 Å (5 O)", "Bader_charge_e": -1.31, "electron's_potential_energy_over_the_mean_at_O_eV": 0.8}, "from_the_chosen_site_Å": 2.69, "film's_change": {"furthest_move": "O by 1.95 Å", "move_over_0.5_Å": "1 O", "bonds_broken": "2 In–O", "bonds_made": "2 In–O"}, "atoms_within_3.5_Å_xyz": "O -0.57 -0.44 -1.79; O 0.65 0.48 2.21; In -1.43 0.01 1.87; In 2.23 -0.15 0.95; In -1.48 1.44 -1.45; O -2.10 1.49 0.59; In 1.39 -0.83 -2.13; O 1.85 -1.92 -0.34; O 2.55 0.54 -1.06; O -1.37 -2.06 1.69; O 0.49 2.58 -1.52; In 0.45 -3.02 0.99; O -0.63 -3.19 -0.79; In -2.08 -2.00 -1.77; O -3.18 0.00 -1.45", "formation_energy_eV": {"r²SCAN": 0.82, "HSE06": 0.71, "DD-PBE0": 1.24, "HISS": 1.66, "HSE06, relaxed": 0.79}, "of_which_the_images'_correction_in_r²SCAN_eV": 0.31}, {"charge": "+1", "starting_structures": "2, of which 2 gave electrons to the conduction band", "no_form": "r²SCAN found none here, and the hybrids weren't tried."}, {"charge": "0", "starting_structures": "33, of which 22 gave electrons to the conduction band", "trapped_electrons": {"of_the_highest_filled_level": "In with 3 O has 16% (and gains 0.61 e), In with 4 O has 15% (and gains 0.51 e)", "closest_of_those_metals": "In–In at 2.84 Å, against 3.99 in the perfect film"}, "film's_change": {"furthest_move": "In by 1.06 Å", "move_over_0.5_Å": "1 In", "bonds_broken": "2 In–O"}, "atoms_within_3.5_Å_xyz": "In -0.36 0.20 -1.15; In 1.81 -0.44 0.55; O -2.19 0.31 1.02; O -0.50 2.25 -0.81; In -0.64 1.95 1.38; In -1.58 -1.77 0.74; O 0.53 0.51 2.44; O -1.96 -1.15 -1.29; O 0.38 -1.02 -2.69; O 0.13 -2.56 1.62; O 2.64 1.23 -1.49", "trapped_electrons'_Kohn–Sham_level_eV": {"r²SCAN": -0.33, "HSE06": -0.84, "DD-PBE0": -1.4, "HISS": -1.39, "HSE06, relaxed": -0.97}, "formation_energy_eV": {"r²SCAN": 3.23, "HSE06": 2.83, "DD-PBE0": 2.84, "HISS": 3.16, "HSE06, relaxed": 2.83}}], "level_(+2/0)_from_the_conduction_edge_eV": {"r²SCAN": 1.2, "HSE06": 1.06, "DD-PBE0": 0.8, "HISS": 0.75, "HSE06, relaxed": 1.02}, "stable_charge_at_the_conduction_edge,_before_any_hop": {"r²SCAN": "+2", "HSE06": "+2", "DD-PBE0": "+2", "HISS": "+2", "HSE06, relaxed": "+2"}, "those_methods_agree_on_it": true, "notes": ["At charge 0, r²SCAN's search found a way under 0.2 eV high on which it gives electrons to the conduction band."], "note_on_the_runs": "A run of rough relaxations has up to four, with the time of all and the steps of the longest.", "run_times": ["rough r²SCAN relaxations of a search, in our DFT code, 20 runs (149 to 150 atoms): 38 to 1,375 s each on 4 vCPUs (AMD EPYC, Intel Xeon).", "relaxations with a learned potential, and not DFT (149 atoms): 6 s on one shared H100.", "r²SCAN relaxation and single point, in our DFT code, 3 runs (149 to 150 atoms): 117 to 447 s each on 8 vCPUs (AMD EPYC, Intel Xeon).", "single points in HSE06, DD-PBE0, HISS, with the search for lower states, in our DFT code, 2 runs (149 atoms): 616 to 2,804 s each on 16 vCPUs (AMD EPYC, Intel Xeon).", "HSE06 relaxation and single point, in our DFT code, 2 runs (149 atoms): 383 to 1,463 s each on 16 vCPUs (AMD EPYC, Intel Xeon).", "the molecule O₂ in each method, in our DFT code (2 atoms): 202 s on 8 vCPUs (AMD EPYC).", "r²SCAN force constants by finite differences, in our DFT code (150 atoms): 131 s on 8 vCPUs (AMD EPYC).", "single points in HSE06, DD-PBE0, HISS, with the search for lower states, in our DFT code (150 atoms): 38 s on one H100.", "HSE06 relaxation and single point, in our DFT code (150 atoms): 22 s on one H100.", "single points in r²SCAN, HSE06, DD-PBE0, HISS, with the search for lower states, in our DFT code (150 atoms): 1,859 s on 32 vCPUs (AMD EPYC).", "single points in HSE06, with the search for lower states, in our DFT code (150 atoms): 947 s on 32 vCPUs (AMD EPYC)."]}